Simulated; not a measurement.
{"property": "core-level binding energies and their shifts (XPS)", "surface": "hydroxylated α-Al₂O₃(0001), with 15.3 bridging OH per nm²", "species": "H2O2 (hydrogen peroxide), adsorbed whole. No atom of it is within bonding distance of the surface. It donates 1 hydrogen bond and accepts 2 hydrogen bonds.", "structure_from": "r²SCAN+rVV10 in our DFT code relaxed it, after a search with a learned potential. It's the lowest structure found in which the adsorbate stays whole, and its reactions, which may lead lower, weren't searched for. In that functional it lies at -0.81 eV from the clean slab and the free adsorbate.", "series": ["Core levels after adsorption of oxidants on hydroxylated α-Al₂O₃(0001), with 15.3 bridging OH per nm², changing the oxidant", "Core levels after adsorption of H2O2 on hydroxylated crystalline oxides, changing the oxide", "Core levels after adsorption of H2O2 on the metals, nitrides and oxides that meet in selective deposition, changing the surface", "Core levels after adsorption of H2O2 on α-Al₂O₃(0001), changing how the surface is ended"], "slab": "The slab was cut from the bulk crystal, with 4 Al–O₃–Al layers, of which the lowest is held. Each outer Al was replaced by three H. Its back is bare and relaxed. Here its cell has 49 Al, 86 O and 23 H in all, on 1.37 nm², which makes 0.73 of the added species per nm².", "definition": "A binding energy is the energy that takes one electron out of that atom's core shell, with the other electrons relaxed and the nuclei held, as in the main line of an X-ray photoelectron spectrum (XPS). It counts from the clean face's vacuum level, with the substrate's own lines held where they are on the clean face, as spectra are aligned in practice. A measured spectrum counts from the sample's Fermi level, and so lies several eV lower, so it's the distances between the lines here, the substrate's included, that compare with one. A shift is this line less the other, so that a positive one is a higher binding energy. Its initial-state part is the change in the depth of the shell's Kohn–Sham level without a hole, and its final-state part is the rest, which is negative where the hole is better screened. Satellites, multiplets and vibrations are left out.", "method": "Plane-wave PAW DFT in VASP 6.6.1, in r²SCAN, HSE06 and PBEsol, all on that one structure, with a cutoff of 450 eV, real-space projectors, Gaussian smearing of 0.05 eV, the Γ point, and the Coulomb kernel cut off across the vacuum. The PAW files are Al_GW, O and H. Each energy is the difference of two self-consistent total energies, with and without the hole (ΔSCF). The hole is spherical and has no spin, and the rest of the core is frozen. The runs have no spin. The electron leaves the slab. Our own classical correction turns the thin slab, with a hole in every cell, into a thick solid with one hole. It treats the hole as a charge in a layered dielectric (after Komsa and Pasquarello, Phys. Rev. Lett. 110, 095505, 2013), whose permittivity is the slab's own answer to a field in r²SCAN. With a hole the bands' fillings are held, with few or no empty bands, so VASP's warnings of too few bands and of their order are expected. The energy is minimised until a step gains under 3 meV, or for at most 16 steps (twice, if those still gain over 30), in PBEsol from the ground state's orbitals, and then in each other functional from the last one's. That aims at the state which grows out of the ground state, though where the hole pulls an empty level down, electrons can drift into it. Charges are Bader's, from critic2, and count the hole's own. They're only a rough guide to a shift, since a hole makes its atom's basin swell, and the border between two atoms of one element moves easily. So a species' gain of Bader electrons overstates what the hole draws from the slab, most of all where its atom is bonded to the surface. A bond here is a distance within about 0.4 Å of the sum of two covalent radii.", "scale": "The calculation gives only differences, so each functional is made to match one measured line of each element, which no shift depends on: O 1s at 539.9 eV in H2O gas (as given by Ozaki et al., 2016); Al 2p3/2 at 72.7 eV from the Fermi level in aluminium (as given by Preobrajenski et al., 2021), with HSE06 made to match r²SCAN on AlCl3 gas instead. ", "known_errors": "Our lab check was on OH, water and small molecules on oxides, half of them on TiO₂. r²SCAN missed 14 measured shifts between two lines of one element in one sample by 0.30 eV on average, or 11% of their mean size (HSE06 by 0.31 eV and PBEsol by 0.29 eV), and by 1.1 at most, and had the right sign in 14 of the 14 of 0.2 eV or more. It missed 4 distances between lines of unlike elements by 0.34 eV on average, or 0.16% (HSE06 by 0.26 eV and PBEsol by 0.53 eV), and by 0.5 at most. That met our own marks. The scale of Al is set in a metallic crystal, and carries over to other materials less well. On such scales r²SCAN's binding energies of gases were off from measurements by -0.1 to +0.1 eV for Sn, -1.2 to -0.3 eV for Ti, -1.1 to -0.3 eV for Cr, +0.3 to +0.4 eV for Fe and +0.2 to +0.9 eV for Co (at most 0.3%), and no other element was tested. A distance between such a line and another element's has that error too, and shifts between like compounds should be surer. On the molecules by which we chose the PAW files, r²SCAN's shifts differed on average from those of all-electron PySCF, whose whole core relaxes, by 0.03 eV for O (2%; 8 molecules; 0.05 eV in the final-state part alone) and 0.15 eV for Al (6%; 6 molecules; 0.09 eV in the final-state part alone). In tests on a few insulators and semiconductors, a line moved by 0.03 eV on average and 0.16 at most with the holes twice as far apart, at the same coverage (21 holes, in PBEsol); by 0.03 eV on average and 0.10 at most with a thicker slab (9 holes, in PBEsol); by 0.01 eV on average and 0.08 at most with a finer k-mesh (15 holes, in PBEsol); by 0.03 eV on average and 0.13 at most with a cutoff of 600 eV and exact projectors (9 holes, in r²SCAN). Between our thin slabs of one compound, the distance of the substrate's own lines from each other varies by up to about 0.4 eV (0.7 in SrTiO₃). No shift of a surface species from a free molecule was checked against measurements, and such a one also has the error of the face's vacuum level. The lines are for this coverage, and include the field of the species in the other cells. In three PBEsol tests outside metals, a quarter of the coverage moved a line by 0.14 to 0.37 eV, or 14 to 27% of the species' change to the vacuum level. A line also depends on its structure: bonds 0.02 Å shorter moved one molecule's Hf 4f by 0.22 eV.", "substrate": {"about": "Its own lines are of a hole on one atom near the clean slab's middle, which is only 4 Å under its outermost atoms, moved by their initial-state shifts to the mean of that element's atoms there.", "binding_energy_eV": {"Al 2p3/2": {"r²SCAN": 77.52, "HSE06": 77.42, "PBEsol": 77.28}, "O 1s": {"r²SCAN": 534.24, "HSE06": 534.16, "PBEsol": 534.34}}, "standard_deviation_of_those_atoms'_levels_in_r²SCAN_eV": {"Al": 0.13, "O": 0.04}, "electronic_permittivity_in_the_slab's_middle_in_r²SCAN": 3.1, "change_of_the_vacuum_level_from_the_clean_face's_in_r²SCAN_eV": 0.16}, "lines": [{"line": "O 1s", "atom": "O1", "which_is": "O in H2O2 (which has no bond to the surface), bonded to H and O", "atoms_like_it_with_itself": 1, "bond_lengths_ang": {"H": [1.01], "O": [1.45]}, "hydrogen_bonds": ["accepted from O, 2.05 Å from the H", "donated to O, 1.58 Å from the H"], "height_over_the_clean_face's_outermost_heavy_atom_ang": 2.4, "rerun": "So r²SCAN and HSE06 were run again from r²SCAN's own ground state, which stops sooner, with less of that transfer, and those are the values here. Where a transfer is real, the first value may be the better one. PBEsol's correction for the images takes the new dipole too. At first r²SCAN gave 537.68 eV.", "doubt": "Its energy was slow to settle, probably as electrons drifted into a level that the hole pulls down. So every functional's value may include some or all of that transfer, and a measured line may be split, or lie higher. ", "binding_energy_eV": {"r²SCAN": 538.21, "HSE06": 538.23, "PBEsol": 538.19}, "shifts": [{"from": "the substrate's own line", "eV": {"r²SCAN": 3.97, "HSE06": 4.08, "PBEsol": 3.85}, "initial-state_part_in_r²SCAN_eV": 2.96, "final-state_part_in_r²SCAN_eV": 1.01}, {"from": "free H2O2's O bonded to H and O", "eV": {"r²SCAN": -2.67, "HSE06": -2.66, "PBEsol": -2.78}, "initial-state_part_in_r²SCAN_eV": -0.98, "final-state_part_in_r²SCAN_eV": -1.69}], "in_r²SCAN": {"bader_charge_without_and_with_the_hole_e": [-0.67, -0.36], "species'_gain_of_bader_electrons_with_the_hole": 0.23, "correction_for_the_hole's_images_already_included_eV": 2.44}}, {"line": "O 1s", "atom": "O2", "which_is": "O in H2O2 (which has no bond to the surface), bonded to H and O", "atoms_like_it_with_itself": 1, "bond_lengths_ang": {"H": [0.97], "O": [1.45]}, "hydrogen_bonds": ["accepted from O, 1.94 Å from the H"], "height_over_the_clean_face's_outermost_heavy_atom_ang": 2.7, "rerun": "So r²SCAN and HSE06 were run again from r²SCAN's own ground state, which stops sooner, with less of that transfer, and those are the values here. Where a transfer is real, the first value may be the better one. PBEsol's correction for the images takes the new dipole too. At first r²SCAN gave 538.60 eV.", "doubt": "Its energy was slow to settle, probably as electrons drifted into a level that the hole pulls down. So every functional's value may include some or all of that transfer, and a measured line may be split, or lie higher. ", "binding_energy_eV": {"r²SCAN": 539.06, "HSE06": 539.09, "PBEsol": 539.05}, "shifts": [{"from": "the substrate's own line", "eV": {"r²SCAN": 4.82, "HSE06": 4.93, "PBEsol": 4.71}, "initial-state_part_in_r²SCAN_eV": 3.65, "final-state_part_in_r²SCAN_eV": 1.17}, {"from": "free H2O2's O bonded to H and O", "eV": {"r²SCAN": -1.81, "HSE06": -1.81, "PBEsol": -1.92}, "initial-state_part_in_r²SCAN_eV": -0.29, "final-state_part_in_r²SCAN_eV": -1.52}], "in_r²SCAN": {"bader_charge_without_and_with_the_hole_e": [-0.67, -0.4], "species'_gain_of_bader_electrons_with_the_hole": 0.24, "correction_for_the_hole's_images_already_included_eV": 2.49}}], "agreement_of_the_functionals": {"shifts_whose_sign_they_agree_on": 4, "shifts_whose_sign_they_disagree_on": 0, "their_mean_span": "0.17 eV, or 5% of the shifts' mean size"}, "clean_face's_top_atoms'_binding_energies_in_r²SCAN_eV": ["O bonded to H and 2 Al, 0.0 Å deep: 535.89", "O bonded to 4 Al, 2.2 Å deep: 534.48"], "structure": {"about": "In Å, with z along the outward normal. The atoms with lines are numbered, and the rest of the species and the slab's nearest atoms follow.", "cell_ang": [[12.576, 0.0, 0.0], [-6.288, 10.891, 0.0], [0.0, 0.0, 20.0]], "atoms": ["O1 0.00 0.00 0.00", "O2 -0.06 1.42 0.31", "H 0.69 1.52 0.91", "H 0.48 0.03 -0.89", "O 1.03 0.23 -2.36", "H -0.42 2.07 -1.49", "H -1.41 -0.03 -1.49", "H 1.77 0.87 -2.35", "O -1.56 -0.21 -2.42", "H 0.68 -2.72 -1.55", "O 0.28 -2.41 -2.37", "Al 1.41 -1.31 -3.29", "O -0.64 2.25 -2.41", "Al -0.40 0.77 -3.60", "H 3.13 -1.54 -1.52", "H 2.18 3.15 -1.51", "O 2.94 -1.77 -2.43", "H -1.85 -2.26 -2.34"]}, "run_times": ["the ground state of a slab in VASP, in PBEsol and then r²SCAN and then HSE06, with its answer to a field (158 atoms): 1,185 s on 16 vCPUs (AMD EPYC).", "a core hole of a slab in VASP, in PBEsol and then r²SCAN and then HSE06, 2 runs (158 atoms): 1,542 to 1,813 s each on 16 vCPUs (AMD EPYC).", "a core hole of a slab in VASP, in r²SCAN and then HSE06, 2 runs (158 atoms): 2,687 to 3,301 s each on 16 vCPUs (AMD EPYC)."]}